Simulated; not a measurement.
{"formula": "LiI", "space_group": "Fm-3m", "property": "the electronic and static permittivities, Born charges and optical vibrations at Γ", "method": {"name": "the dielectric response, starting from the crystal as relaxed in PBEsol", "program": "our DFT code", "run_in": "PBEsol", "as_run": ["Our DFT code calculated the response to a field and the vibrations at Γ by perturbation theory in PBEsol, for the relaxed crystal."], "by_quantity": ["birefringence: PBEsol, of the electrons alone, at long wavelengths; in size", "refractive index: PBEsol, of the electrons alone, at long wavelengths"], "in_general": "Perturbation theory gives the electronic permittivity and, except in most magnets, the Born charges. Where it can't take the ground state's functional, another stands in. Harmonic vibrations give the ions' part. Against measurements, r²SCAN's electronic permittivity was typically 5% off (HSE06's 2%), at worst 31% high or 66% low, and the top frequency 3%. Across 120 crystals, r²SCAN's static permittivity was typically 4% off below 20, and 21% above. Our DFT code gives the electrons' response and force constants. A repeat uses VASP. Our own scripts take slopes where runs give only forces or Berry phases, impose symmetry and sum rules, find the modes, and apply Gonze and Lee's formulas."}, "notes": ["Our DFT code calculated the response to a field and the vibrations at Γ by perturbation theory in PBEsol, for the relaxed crystal."], "structure": {"cell": {"a": 5.903}, "sites": [["Li", "4a", 0, 0, 0], ["I", "4b", 0.5, 0.5, 0.5]], "relaxed_in": "PBEsol", "starting_structure": "a measured one from the Crystallography Open Database"}, "values": {"electronic_permittivity": 4.34, "static_permittivity": 14.2, "refractive_index": 2.083, "birefringence": 0, "lowest_optical_vibration_at_Γ_in_cm⁻¹": 158, "highest_vibration_at_Γ_without_the_longitudinal_shift_in_cm⁻¹": 158, "highest_vibration_at_Γ_with_the_longitudinal_shift_in_cm⁻¹": 285}, "notes_on_the_results": {"notes": ["Electronic permittivity ε∞, with the ions held: 4.34. Well below the gap and above the vibrations, the mean gives a refractive index of 2.083.", "Born charges in e, as means over directions: Li +1.30, I −1.30.", "Static permittivity, with the ions free and the cell held: 14.2. The ions' part comes from the vibration at 158 cm⁻¹, whose kinetic energy is 95% Li.", "Optical vibrations at Γ, without the longitudinal shift, in cm⁻¹: 158* (×3). Those marked * are infrared-active. With the field that a long polar wave brings, the highest frequency in any direction is 285 cm⁻¹."]}, "run_times": {"this_calculation": ["Our DFT code, PBEsol DFPT Γ-point phonons, permittivity and Born charges with their ground state (2 atoms, 6×6×6 k-mesh, 6×6×6 k-mesh for the field's response in a reduced basis): 10 s on 4 vCPUs (Intel Xeon)."]}}